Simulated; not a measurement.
{"material": "amorphous Si₃₉H₃₅C₂₆ at 1.929 g/cm³", "family": "covalent amorphous films", "design": {"base": "C", "second": "H", "second_percent": 35, "third": "Si", "third_percent": 39, "fourth": null, "fourth_percent": 0, "packing": 86}, "nominal_atomic_percent": {"C": 26.0, "H": 35.0, "Si": 39.0}, "method": "One cell of this glass, which learned potentials quenched from the melt and DFT then relaxed. One cell's values scatter about the glass's. Springs hindered gas molecules from forming while it was hot, and where there is Si they also hinder any O from bonding to C or H. The density is an input. So fast a quench leaves far more dangling bonds than a real film has, and the composition may really crystallise or unmix. VASP then calculated the cells in r²SCAN+rVV10 at one k-point, without spin. A cell counts as relaxed if no force is over 0.15 eV/Å. A learned potential proposes how the ions follow a strain or a field, and directions in which it slides are pinned. That can leave one cell's modulus a fifth too high. The moduli are Voigt's averages, an upper bound. Neighbours are counted within 0.4 Å of the sum of their covalent radii but not across four-membered rings, and their means are over the atoms other than hydrogen. The mean bond length averages each kind of bond's median, and leaves out bonds to hydrogen. The formation energy is from the elements' crystals and molecules, whose runs had their own cutoff and k-meshes, with no correction. The electrons' responses are plain r²SCAN's. The spectrum is of independent electrons on a finer mesh, with the empty bands raised by HSE06's shift. The index is at 633 nm, from ε∞ in a finite field, with that spectrum's dispersion. A defect's absorption can pull a cell's index below √ε∞.", "check_against_measurements": {"summary": "Against measurements on deposited films, at their measured densities, this method's mean error, and its root-mean-square error in a change, were: Young's modulus 15% high and 31% (9 cases, and 4 with no value); index 31% high and 76% (10 cases, and 7 with no value); dielectric constant κ 4% low and 23% (13 cases, and 1 with no value). Over amorphous materials of all sorts, they were 1% high and 2% for 50 bond lengths, and 1% high and 13% for 53 coordination numbers. The index did no better than predicting no change. No formation energy or thermal conductivity was compared.", "properties": {"Young's modulus": {"bar": "missed, with an error in a change of 31%, against a bar of 22% and 143% for predicting no change", "least_change_taken_as_resolved": "37%"}, "dielectric constant κ": {"bar": "missed, with an error in a change of 23%, against a bar of 15% and 40% for predicting no change", "least_change_taken_as_resolved": "27%"}, "mean bond length": {"bar": "missed, with an error in a change of 2.7% among films, against a bar of 2% and 22% for predicting no change", "least_change_taken_as_resolved": "4%"}, "mean coordination number": {"bar": "missed, with an error in a change of 13% (15% among films), against a bar of 10% and 69% for predicting no change", "least_change_taken_as_resolved": "17%"}}, "failed": {"refractive index": "an error in a change of 76%, against a bar of 3.5% and 18% for predicting no change"}}, "caution": "Some of these results are doubtful; see the notes after them.", "atoms_in_the_cell": {"C": 34, "H": 46, "Si": 51}, "density_g_per_cm3": 1.929, "youngs_modulus_gpa": 84.777, "mean_coordination": 3.965, "mean_bond_length_angstrom": 1.944, "formation_energy_ev_per_atom": 0.079, "pressure_gpa": -2.422, "static_dielectric_constant": 7.092, "refractive_index": 2.337, "bulk_modulus_gpa": 43.984, "shear_modulus_gpa": 35.96, "electronic_dielectric_constant": 4.897, "hse06_gap_between_levels_at_gamma_ev": 1.213, "failures": [], "structure_from_the_learned_potential": {"cubic_cell_side_angstrom": 11.755, "positions_angstrom": {"C": [[2.099, 9.019, 0.244], [7.584, 3.105, 6.057], [8.268, 8.342, 6.196], [0.63, 7.904, 2.929], [4.356, 5.366, 8.672], [6.02, 6.087, 1.981], [5.16, 7.47, 6.653], [3.609, 4.891, 5.602], [11.5, 10.608, 1.516], [9.801, 9.692, 8.066], [9.501, 7.318, 9.963], [10.784, 6.598, 7.526], [7.119, 8.933, 8.709], [2.834, 9.071, 5.072], [2.147, 7.161, 7.233], [5.012, 4.113, 11.45], [1.636, 0.409, 11.593], [3.874, 8.361, 9.403], [5.908, 8.577, 4.034], [11.583, 8.347, 5.748], [3.235, 4.068, 2.249], [9.0, 9.981, 11.264], [3.351, 7.458, 2.483], [3.644, 6.349, 11.645], [1.037, 6.896, 10.098], [7.59, 5.859, 7.866], [10.962, 7.81, 0.647], [6.43, 6.707, 10.574], [0.44, 1.872, 1.785], [11.716, 9.849, 10.329], [1.459, 10.2, 7.705], [1.066, 5.279, 1.047], [2.686, 10.815, 2.47], [6.908, 5.847, 4.868]], "H": [[7.552, 2.982, 11.026], [0.109, 4.305, 10.367], [9.178, 9.268, 2.111], [9.669, 4.666, 9.214], [5.222, 11.359, 3.406], [5.595, 2.457, 1.726], [0.749, 0.909, 6.499], [5.81, 2.195, 9.549], [1.817, 0.961, 8.657], [9.524, 2.001, 2.588], [1.009, 4.935, 8.232], [11.07, 0.993, 4.116], [6.826, 10.41, 1.168], [8.493, 7.669, 3.526], [5.82, 9.34, 11.127], [8.553, 5.42, 0.07], [5.18, 2.596, 4.673], [10.497, 5.763, 2.517], [4.82, 0.132, 1.088], [11.407, 2.406, 10.731], [6.693, 3.611, 3.398], [9.169, 11.372, 3.156], [3.981, 11.027, 8.568], [9.243, 0.906, 5.832], [8.254, 0.501, 0.81], [1.469, 4.252, 4.179], [3.136, 0.537, 6.748], [7.106, 1.319, 3.959], [2.189, 0.125, 4.901], [6.761, 11.612, 10.806], [10.206, 2.843, 6.868], [4.693, 9.457, 1.212], [8.465, 4.847, 2.729], [10.618, 5.918, 4.673], [2.638, 3.394, 7.72], [7.546, 11.135, 6.779], [11.29, 0.169, 8.601], [2.885, 2.444, 4.502], [6.155, 9.445, 3.417], [9.272, 5.12, 5.987], [3.845, 1.466, 2.883], [8.655, 1.494, 8.053], [11.037, 3.372, 3.842], [5.089, 10.23, 6.129], [4.942, 3.058, 7.205], [0.708, 10.28, 4.194]], "Si": [[3.3, 9.153, 1.606], [10.104, 8.264, 6.883], [8.935, 2.076, 6.704], [5.04, 6.121, 5.245], [5.436, 5.907, 0.247], [2.919, 3.871, 4.111], [1.716, 10.449, 10.828], [2.24, 7.622, 3.912], [1.247, 0.081, 1.63], [3.888, 4.085, 7.31], [5.767, 8.435, 9.961], [11.282, 7.879, 10.595], [4.223, 0.118, 2.436], [2.089, 6.082, 5.673], [7.831, 4.889, 6.203], [8.831, 9.02, 9.565], [4.38, 3.063, 1.097], [6.295, 3.365, 10.326], [6.295, 5.367, 9.148], [8.066, 9.87, 7.297], [4.744, 8.923, 5.498], [0.534, 8.905, 1.314], [9.195, 8.453, 0.656], [2.274, 10.581, 4.221], [3.871, 7.097, 8.002], [10.677, 10.882, 11.503], [5.043, 7.118, 3.141], [1.178, 5.175, 10.909], [0.801, 6.405, 8.309], [11.488, 6.376, 5.772], [2.861, 5.853, 1.507], [6.981, 7.556, 7.383], [3.581, 4.872, 10.413], [7.074, 5.195, 3.11], [7.628, 11.093, 0.127], [6.665, 2.544, 4.686], [1.801, 0.279, 7.335], [1.585, 8.795, 6.505], [7.49, 7.687, 4.632], [11.454, 10.444, 8.598], [11.703, 1.304, 11.671], [9.386, 5.992, 8.608], [11.433, 8.954, 4.077], [2.731, 2.016, 11.412], [2.972, 10.008, 8.971], [2.697, 7.685, 10.785], [11.585, 6.469, 1.813], [8.188, 6.732, 11.232], [10.18, 10.362, 2.789], [1.612, 3.388, 1.358], [10.908, 2.088, 3.118]]}}, "structure_relaxed_by_dft": {"cubic_cell_side_angstrom": 11.755, "positions_angstrom": {"C": [[2.097, 9.03, 0.229], [7.637, 3.109, 6.044], [8.267, 8.348, 6.185], [0.635, 7.881, 2.91], [4.354, 5.369, 8.673], [6.01, 6.087, 1.991], [5.161, 7.493, 6.655], [3.607, 4.896, 5.612], [11.489, 10.595, 1.499], [9.79, 9.702, 8.05], [9.503, 7.323, 9.969], [10.778, 6.599, 7.533], [7.116, 8.944, 8.705], [2.806, 9.061, 5.055], [2.152, 7.166, 7.229], [5.023, 4.118, 11.459], [1.638, 0.402, 11.56], [3.883, 8.362, 9.405], [5.904, 8.597, 4.025], [11.577, 8.329, 5.739], [3.247, 4.085, 2.253], [8.994, 9.99, 11.254], [3.345, 7.475, 2.467], [3.65, 6.362, 11.644], [1.048, 6.911, 10.089], [7.581, 5.867, 7.86], [10.969, 7.804, 0.636], [6.428, 6.727, 10.579], [0.458, 1.849, 1.764], [11.714, 9.832, 10.309], [1.445, 10.208, 7.689], [1.077, 5.273, 1.029], [2.665, 10.815, 2.467], [6.899, 5.83, 4.862]], "H": [[7.58, 3.044, 11.084], [0.131, 4.301, 10.367], [9.112, 9.225, 2.097], [9.633, 4.648, 9.238], [5.15, 11.269, 3.538], [5.574, 2.439, 1.747], [0.722, 0.914, 6.498], [5.882, 2.181, 9.59], [1.824, 0.963, 8.652], [9.55, 2.036, 2.605], [0.992, 4.936, 8.225], [11.081, 0.933, 4.084], [6.844, 10.418, 1.195], [8.483, 7.636, 3.517], [5.817, 9.376, 11.136], [8.549, 5.427, 0.095], [5.187, 2.588, 4.71], [10.479, 5.76, 2.503], [4.879, 0.128, 1.212], [11.407, 2.4, 10.715], [6.695, 3.563, 3.39], [9.146, 11.31, 3.123], [3.984, 11.019, 8.523], [9.315, 0.918, 5.882], [8.272, 0.526, 0.792], [1.47, 4.426, 4.144], [3.12, 0.53, 6.702], [7.082, 1.26, 4.035], [2.131, 0.1, 4.906], [6.734, 11.616, 10.817], [10.234, 2.882, 6.934], [4.702, 9.487, 1.226], [8.462, 4.832, 2.74], [10.623, 5.885, 4.671], [2.649, 3.364, 7.723], [7.524, 11.168, 6.727], [11.284, 0.18, 8.603], [2.76, 2.49, 4.505], [6.18, 9.47, 3.424], [9.272, 5.155, 5.99], [3.855, 1.443, 3.028], [8.672, 1.508, 8.091], [11.122, 3.325, 3.889], [5.045, 10.272, 6.114], [4.983, 3.069, 7.206], [0.639, 10.301, 4.164]], "Si": [[3.298, 9.164, 1.586], [10.09, 8.258, 6.886], [8.973, 2.095, 6.743], [5.034, 6.13, 5.249], [5.428, 5.912, 0.253], [2.892, 3.911, 4.092], [1.707, 10.446, 10.807], [2.246, 7.606, 3.906], [1.262, 0.08, 1.592], [3.895, 4.069, 7.322], [5.767, 8.455, 9.974], [11.298, 7.89, 10.579], [4.228, 0.108, 2.533], [2.083, 6.064, 5.678], [7.833, 4.895, 6.202], [8.83, 9.017, 9.542], [4.374, 3.044, 1.087], [6.323, 3.376, 10.355], [6.286, 5.375, 9.155], [8.048, 9.899, 7.275], [4.736, 8.948, 5.497], [0.536, 8.9, 1.301], [9.231, 8.465, 0.621], [2.227, 10.564, 4.208], [3.876, 7.096, 8.003], [10.68, 10.881, 11.474], [5.036, 7.135, 3.14], [1.209, 5.178, 10.877], [0.808, 6.414, 8.31], [11.485, 6.352, 5.779], [2.863, 5.853, 1.499], [6.988, 7.566, 7.383], [3.569, 4.87, 10.415], [7.059, 5.162, 3.106], [7.623, 11.11, 0.134], [6.676, 2.527, 4.705], [1.793, 0.297, 7.322], [1.578, 8.791, 6.504], [7.477, 7.681, 4.626], [11.444, 10.45, 8.589], [11.722, 1.293, 11.641], [9.375, 5.977, 8.619], [11.422, 8.897, 4.06], [2.793, 2.033, 11.284], [2.985, 10.004, 8.951], [2.708, 7.689, 10.79], [11.584, 6.444, 1.794], [8.18, 6.737, 11.252], [10.175, 10.319, 2.745], [1.648, 3.363, 1.309], [10.948, 2.07, 3.118]]}}, "notes_on_the_results": {"known_limit": "A later test found that the cells of amorphous Si₃₉H₃₅C₂₆ at 1.929 g/cm³ (a packing of 86) have partly unmixed. On average, H is 56% of the atoms in a cell's richer half and 18% in the other, where a random mix would give about 42% and 28%. The means over the cells may therefore depend on their size, and needn't be a uniform film's. "}, "run_times": ["melt and quenches on learned NEPs in LAMMPS, and an anneal on PET-MAD-S 1.6, 6 runs (131 to 133 atoms): 4,793 to 5,699 s each on 4 vCPUs (AMD EPYC, Intel Xeon).", "r²SCAN+rVV10 relaxation in VASP, 4 runs (131 to 133 atoms): 672 to 1,154 s each on 16 vCPUs (AMD EPYC, Intel Xeon).", "r²SCAN response to a field in VASP, 3 runs (131 to 133 atoms): 1,129 to 3,469 s each on 16 vCPUs (AMD EPYC, Intel Xeon).", "r²SCAN response to a field in VASP (again, by damped steps, as the Born charges had missed their sum rule) (131 atoms): 6,386 s on 16 vCPUs (AMD EPYC).", "r²SCAN+rVV10 force constants in VASP, 3 runs (131 to 133 atoms): 569 to 1,145 s each on 16 vCPUs (AMD EPYC).", "r²SCAN+rVV10 elastic constants in VASP, 4 runs (131 to 133 atoms): 905 to 1,471 s each on 16 vCPUs (AMD EPYC, Intel Xeon).", "HSE06 levels in VASP, 3 runs (131 to 133 atoms): 108 to 186 s each on 16 vCPUs (AMD EPYC).", "r²SCAN optical spectrum in VASP, 3 runs (131 to 133 atoms): 529 to 906 s each on 16 vCPUs (AMD EPYC, Intel Xeon)."]}